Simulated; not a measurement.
{"formula": "BiFeO", "space_group": "P2/c", "property": "lattice thermal conductivity", "of": {"temperature_K": 300}, "method": {"name": "harmonic phonons by finite displacements in r²SCAN+rVV10", "program": "Our DFT code for the forces and phonopy 4.13 for the interpolation, with our own scripts for the force constants and sums", "known_error": "In our tests of r²SCAN, 11 of 136 crystals with a measured structure had an imaginary mode, and in 7 crystals whose lowest mode was at 20i to 73i cm⁻¹, VASP's lay within 9 cm⁻¹ of it."}, "notes": ["The electrons are smeared by 0.15 eV, which weakens any anomaly that comes from the Fermi surface.", "The k-points can move a metal's low modes far: in our tests a denser mesh raised one by half in one metal, and made a large imaginary one real in another.", "Wavevectors q are in the reciprocal axes of the conventional cell.", "The vibrations are calculated without spin–orbit coupling, which can shift them with such heavy atoms.", "The remaining notes are on the crystal's structure and ground state.", "Without a U, r²SCAN+rVV10 can turn an insulating oxide or halide with moments into a metal.", "r²SCAN+rVV10 can give a metal moments that are too large, or that the real one lacks, and can choose the wrong order.", "r²SCAN puts the magnetic metals Cr, Fe and Co too low in energy beside many of their compounds, so this crystal's energy above the hull may be too high."], "caution": "Some of these results are doubtful; see the notes after them.", "values": {"conductivity_W_per_m_K": null}, "structure": {"cell": {"a": 11.429, "b": 3.154, "c": 6.198, "beta": 98.93}, "sites": [["Bi", "4g", 0.1471, 0.0418, 0.0494], ["Fe", "4g", 0.393, 0.2353, 0.5631], ["O", "4g", 0.4114, 0.2508, 0.8796]], "relaxed_in": "r²SCAN+rVV10", "starting_structure": "a calculated one from the Alexandria database"}, "ground_state": {"method": "r²SCAN+rVV10", "program": "our DFT code", "energy_above_hull_meV_per_atom": 233, "magnetic_order": "antiferromagnetic"}, "notes_on_the_results": {"notes": ["No conductivity was calculated, since the Boltzmann equation needs every phonon to be real.", "The imaginary modes weren't calculated again with more k-points, although too few can make one where the bands are steep.", "There are imaginary modes at 4 of the 10 wavevectors that were calculated. The lowest calculated mode is 26i cm⁻¹ at q = (0, 1/2, 0). It has 98% of its kinetic energy on Bi, and moves the atoms mostly along c. Bi moves furthest. So in r²SCAN the crystal would distort at 0 K, but that functional can invent such a mode in a magnetic metal. In our test it gave a stable ferromagnet (hcp Co) a mode of about 250i cm⁻¹ in two codes, where PBEsol has a real one at 266 cm⁻¹. The interpolation between the waves goes down to 39i cm⁻¹, which may be its own error.", "The remaining notes are on the crystal's structure and ground state.", "The crystal's relaxation began in space group R-3m with 6 atoms in the primitive cell, and didn't keep that symmetry.", "Against the structure on which the magnetic orders were first compared, the lowest one's relaxation strains the crystal by up to 6.7% and shifts atoms by up to 0.85 Å."]}, "run_times": {"this_property": ["Our DFT code, r²SCAN+rVV10 single point, 84 runs (spin-polarised): from 53 s (24 atoms, 192 k-points) to 10 min (48 atoms, 96 k-points) on 16 vCPUs (AMD EPYC), summing to 7.3 h.", "Our DFT code, r²SCAN+rVV10 single point, 36 runs (96 atoms, 48 k-points, spin-polarised): 6.5 to 14 min each on 32 vCPUs (AMD EPYC), summing to 4.8 h.", "phonopy, phonon spectrum and thermal properties from given force constants (12 atoms): 3 s on 4 vCPUs (AMD EPYC).", "phonopy, phonon density of states from given force constants (12 atoms): 2 s on 4 vCPUs (AMD EPYC).", "Together these used 272 vCPU-hours."]}}